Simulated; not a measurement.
{"formula": "C11H11NO6", "space_group": "P-1", "property": "Bader charges", "method": {"name": "r²SCAN+rVV10, with Bader's analysis of the density", "program": "our DFT code", "known_error": "In our tests on over 100 crystals, our DFT code's and VASP's mean charges of an element differed by 0.01 e in the median, and by about 0.3 e at most, in perchlorates, where our DFT code's match a calculation with all the electrons."}, "notes": ["Sites are numbered by element in the order of the structure's list, and are given only where an element's atoms differ by 0.05 e or more.", "A Bader charge is not an oxidation state: in a salt it's usually smaller, and in an alloy it also counts how the atoms share the space.", "Our own script averages the atoms' charges, and gives any maximum of the density on a bond between two like atoms of a non-metal or metalloid to those atoms.", "The remaining notes are on the crystal's structure and ground state.", "In a crystal of molecules, the gap in r²SCAN+rVV10 was typically 35 to 45% narrower than by G₀W₀ in our tests."], "caution": "The crystal's structure or ground state is in some doubt; see the notes after the results.", "values": {"mean_charges_e": {"C": 0.33, "H": 0.18, "O": -0.99, "N": 0.35}, "charges_of_unlike_sites_e": {"C1": -0.01, "C2": 1.69, "C3": -0.01, "C4": 0.01, "C5": 0.05, "C6": -0.02, "C7": 0.23, "C8": -0.01, "C9": 0.03, "C10": 1.68, "C11": 0.02, "H1": 0.04, "H2": 0.04, "H3": 0.03, "H4": 0.65, "H5": 0.09, "H6": 0.13, "H7": 0.06, "H8": 0.08, "H9": 0.09, "H10": 0.1, "H11": 0.66, "O1": -1.27, "O2": -1.23, "O3": -0.49, "O4": -0.5, "O5": -1.25, "O6": -1.23}, "mean_basin_volumes_Å3": {"C": 8.6, "H": 5.4, "O": 16.6, "N": 7.1}}, "structure": {"cell": {"a": 7.167, "b": 8.234, "c": 9.398, "alpha": 103.21, "beta": 90.81, "gamma": 100.33}, "sites": [["C", "2i", -0.0059, 0.4868, 0.1967], ["C", "2i", 0.1983, 0.9577, 0.8736], ["C", "2i", 0.1927, 0.8527, 0.3162], ["C", "2i", 0.2183, 0.0135, 0.4068], ["C", "2i", 0.194, 0.5387, 0.2735], ["C", "2i", 0.2227, 0.7153, 0.3716], ["C", "2i", 0.2685, 0.0374, 0.5545], ["C", "2i", 0.2766, 0.7434, 0.5198], ["C", "2i", 0.2983, 0.9032, 0.6156], ["C", "2i", 0.3331, 0.5263, 0.1532], ["C", "2i", 0.3555, 0.9227, 0.7736], ["H", "2i", 0.1133, 0.5179, 0.7227], ["H", "2i", -0.0313, 0.5779, 0.1346], ["H", "2i", -0.0215, 0.3625, 0.1214], ["H", "2i", 0.1444, 0.0497, 0.0694], ["H", "2i", 0.1504, 0.8339, 0.2019], ["H", "2i", 0.1952, 0.1206, 0.3653], ["H", "2i", 0.216, 0.4488, 0.3384], ["H", "2i", 0.3048, 0.6377, 0.5624], ["H", "2i", 0.3961, 0.8052, 0.7881], ["H", "2i", 0.4783, 0.0237, 0.8122], ["H", "2i", 0.4865, 0.6029, 0.94], ["O", "2i", 0.0294, 0.9171, 0.8314], ["O", "2i", 0.2575, 0.0288, 0.0097], ["O", "2i", 0.2836, 0.2335, 0.7761], ["O", "2i", 0.3097, 0.3269, 0.5788], ["O", "2i", 0.3458, 0.6196, 0.0671], ["O", "2i", 0.4283, 0.4035, 0.1459], ["N", "2i", 0.2886, 0.2105, 0.6424]], "relaxed_in": "r²SCAN+rVV10", "starting_structure": "a measured one from the Crystallography Open Database"}, "ground_state": {"method": "r²SCAN+rVV10", "program": "our DFT code", "energy_above_hull_meV_per_atom": 287, "magnetic_order": "none"}, "notes_on_the_results": {"notes": ["The remaining notes are on the crystal's structure and ground state.", "The crystal's relaxation moved far from the starting structure.", "Its volume ends 10% smaller than in the measured structure from which it began. The calculation leaves out thermal and zero-point expansion."]}, "run_times": {"this_property": ["Our DFT code, r²SCAN+rVV10 single point with Bader charges (58 atoms, 90 k-points): 36 s on 16 vCPUs (Intel Xeon)."]}}